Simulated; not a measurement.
{"formula": "RbI2Br", "space_group": "Pnma", "property": "Bader charges", "method": {"name": "r²SCAN+rVV10, with Bader's analysis of the density", "program": "our DFT code", "known_error": "In our tests on over 100 crystals, our DFT code's and VASP's mean charges of an element differed by 0.01 e in the median, and by about 0.3 e at most, in perchlorates, where our DFT code's match a calculation with all the electrons."}, "notes": ["Sites are numbered by element in the order of the structure's list, and are given only where an element's atoms differ by 0.05 e or more.", "A Bader charge is not an oxidation state: in a salt it's usually smaller, and in an alloy it also counts how the atoms share the space.", "Our own script averages the atoms' charges, and gives any maximum of the density on a bond between two like atoms of a non-metal or metalloid to those atoms.", "The values leave out spin–orbit coupling.", "The remaining notes are on the crystal's structure and ground state.", "The gap of a halide in r²SCAN+rVV10 is typically 25 to 35% too narrow, by our tests.", "With spin–orbit coupling a gap in r²SCAN+rVV10 is usually too narrow, so it needn't be nearer the real one than the gap without."], "structure": {"cell": {"a": 10.504, "b": 6.326, "c": 9.421}, "sites": [["Rb", "4c", 0.1637, 0.25, 0.0429], ["I", "4c", 0.1282, 0.25, 0.5454], ["I", "4c", 0.4214, 0.25, 0.7627], ["Br", "4c", 0.3423, 0.25, 0.3538]], "relaxed_in": "r²SCAN+rVV10", "starting_structure": "a calculated one from the Open Quantum Materials Database"}, "values": {"mean_charges_e": {"Rb": 0.85, "I": -0.12, "Br": -0.6}, "charges_of_unlike_sites_e": {"I1": 0.03, "I2": -0.28}, "mean_basin_volumes_Å3": {"Rb": 28.8, "I": 43.8, "Br": 40.1}}, "ground_state": {"method": "r²SCAN+rVV10", "program": "our DFT code", "energy_above_hull_meV_per_atom": 0, "magnetic_order": "none"}, "run_times": {"this_property": ["Our DFT code, r²SCAN+rVV10 single point with Bader charges (16 atoms, 60 k-points): 8 s on 16 vCPUs (AMD EPYC)."]}}